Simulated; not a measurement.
{"formula": "Nb", "space_group": "Im-3m", "property": "sound speeds, the Debye temperature, and rough estimates of the thermal conductivity", "method": {"name": "Christoffel's equation for sound, starting from the crystal as relaxed in r²SCAN", "program": "dft", "run_in": "r²SCAN", "by_quantity": ["Debye temperature, longitudinal speed of sound, transverse speed of sound: r²SCAN, from the elastic constants"], "in_general": "The elastic constants, from strained cells in the ground state's own method, give the speeds and the Debye temperature. Cahill's model gives the conductivity of a glass, and Slack's formula a rough one for the crystal, with no scattering calculated and the anharmonicity guessed from Poisson's ratio. In our test on 51 measured crystals, with r²SCAN's elastic constants, Slack's was typically off by a factor of 2.6, either way. The ground state's own program gives the stresses. Our own scripts fit the elastic constants to them, and apply the published formulas."}, "values": {"longitudinal_sound_speed_of_a_polycrystal_in_km/s": 4.93, "shear_sound_speed_of_a_polycrystal_in_km/s": 1.67, "Debye_mean_of_the_sound_speeds_in_km/s": 1.8, "highest_sound_speed_in_any_direction_in_km/s": 5.43, "lowest_sound_speed_in_any_direction_in_km/s": 1.19, "acoustic_impedance_of_a_polycrystal_in_MRayl": 42.2, "Debye_temperature_from_the_elastic_constants_in_K": 204, "least_lattice_thermal_conductivity_at_300_K_by_Cahill's_model_in_W/(m_K)": 0.61, "lattice_thermal_conductivity_at_300_K_by_Slack's_formula_in_W/(m_K)": null}, "structure": {"cell": {"a": 3.302}, "sites": [["Nb", "2a", 0, 0, 0]], "relaxed_in": "r²SCAN", "starting_structure": "a measured one from the Crystallography Open Database"}, "notes_on_the_results": {"notes": ["Sound, from the elastic constants by the DFT code's r²SCAN: in a polycrystal 4.93 km/s lengthwise and 1.67 in shear, from a bulk modulus of 176 GPa, a shear modulus of 23.9 GPa and a density of 8.57 g/cm³. Its acoustic impedance is 42.2 MRayl.", "The three waves' speeds in km/s are 5.43, 1.19 and 1.19 along a. Over all directions they range from 1.19 to 5.43.", "Debye temperature: 204 K, from a mean speed of 1.80 km/s, which is over the single crystal's directions and weights the slowest waves most.", "Cahill's model gives 0.61 W/(m K) at 300 K for the conductivity that its lattice would have as a glass, which is roughly the least that it could have.", "In r²SCAN it is a metal, whose electrons carry and scatter heat, so Slack's estimate is left out."]}, "run_times": {"this_calculation": ["r²SCAN relaxation in a fixed cell for the elastic constants, 2 runs (1 atom, 28×28×28 k-mesh, 1 step): 13 to 15 s each on 4 vCPUs."]}}